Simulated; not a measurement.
{"reaction": "[CrO₃Cl]⁻ + 2 H₂O + 3 H⁺ + 3 e⁻ ⇌ [CrCl(OH)₃(H₂O)₂]⁻", "what": "Reduction of Cr(VI) with 1 × chloride, at a net charge of −1, to Cr(III), with a proton for each electron", "ligand": {"name": "chloride", "as_a_neutral_molecule": "HCl", "SMILES_without_its_movable_protons,_and_with_its_donors_numbered": "[Cl-:1]"}, "about": "An equilibrium in water at 25 °C and infinite dilution, of the sort that decides what wet etches, cleans and polishes dissolve and keep in solution. A complex here has one central atom, and is given in its lowest form found, with whatever number of bound waters that has. Ions and ligands are crossed to fill series, so many of these species would really precipitate, polymerise or react further, or form too slowly to be seen, and none of that is considered.", "series": ["Reduction of M(VI) with 1 × chloride, at a net charge of −1, to M(III), with a proton for each electron", "Reduction of Cr(VI) with 1 × L, at a net charge of −1, to Cr(III), with a proton for each electron", "Reduction of Cr(VI) with n × chloride, at a net charge of −1, to Cr(III), with a proton for each electron", "Reduction of Cr(VI) with 1 × chloride, at a net charge of q, to Cr(III), with a proton for each electron"], "method": {"solvent": "There are two models of the water, both inside a continuum. The fuller one gives each solute 12 explicit outer waters, beyond any that are bound to its centre. The other has no outer waters. The continuum has no hydrogen bonds, and hydrates small or highly charged ions too weakly, so without outer waters a reaction that neutralises charge is often too favourable by many powers of ten.", "structures": "The learned potential OrbMol-v2, with a cheap continuum and corrections from DFT, searched the number of bound waters, the donors, the protons' places, the shape and the conformation. The lowest forms were then relaxed in B3LYP-D4 by PySCF, in C-PCM water with SMD's radii, with def2-SVP on H to F, def2-TZVP on heavier atoms (less the main groups' f functions), and diffuse functions on N, chalcogens and halogens. They were ranked by their free energy in ωB97M-V, the main method, less 8 kJ/mol for each bound water, which is our estimate of its gain from outer waters. The lowest was given outer waters, as were any close second and any likely form with one or two more bound waters, which may last only among outer ones. The lowest of those was then taken, by that method and the potential's vibrations, or by DFT's own where those were in doubt. It's used in every method. The model with no outer waters uses the form from which that cluster was begun, which needn't be its own lowest. Except under its clusters, a species is described below as it is with no outer waters.", "outer_waters": "The learned potential searched about 250 arrangements of the outer waters on that form, and B3LYP-D4 relaxed the whole of the likeliest cluster in which the solute keeps its protons and ligands. Its vibrations are from one-sided differences of DFT's forces, less the potential's estimate of their anharmonic error. A solute X has the chemical potential of X(H₂O)₁₂, less that of (H₂O)₁₂ at a twelfth of the liquid's concentration. One minimum so stands for the liquid's many arrangements. Bound waters may come off as it relaxes, which leaves more than 12 outer ones, and those further ones are subtracted at water's own chemical potential. The solute's conformation isn't searched again among the waters, so it may keep an inner hydrogen bond that they would really open. A free ligand, or an ion with only water's ligands, usually has the mean of two or three independent searches. Any CCSD(T) value with outer waters is ωB97M-V's, plus what CCSD(T) changes in the reaction without them, in which each proton is for this counted as H₃O⁺ less H₂O. There is none if a species has another form among the waters.", "free_energies": "All methods share the terms for nuclear motion: a rigid rotor with B3LYP-D4's unscaled harmonic vibrations, from differences of its forces, with Grimme's free-rotor entropy for modes under about 100 cm⁻¹. Small imaginary wavenumbers, which waters' nearly free turns often give, count as real. The terms include the spin's multiplicity and the symmetry number, which for a complex and its clusters is that of its donors on the nearest ideal polyhedron, halved if it's chiral and its ligand isn't. A linear complex has the whole molecule's, if that is larger. Other forms, conformers and orbital degeneracy aren't counted. Solutes are at 1 mol/L, and water is the pure liquid.", "stand_ins": "So it searched again, with a closed-shell element standing in for the centre, for the forms and outer waters of [CrO₃Cl]⁻, and for the forms and outer waters of [CrCl(OH)₃(H₂O)₂]⁻. DFT relaxed both results with the real element, and the second was taken if it was clearly lower or a new form.", "energies": "Final energies are single points by PySCF, in the def2-TZVPD basis with density fitting, in SMD's continuum of water at 25 °C, with SMD18's radii for Br and I and at least 2 Å for each metal. Elements past Kr have def2's scalar-relativistic core potentials, and there is no other relativity, no spin–orbit coupling and no counterpoise correction. The second continuum is C-PCM, with 1.2 times the van der Waals radii (1.32 Å for H, and at least 2.4 Å for metals) and no surface tensions. The values in a vacuum are on the same structures. There most ions with two or more negative charges don't bind their last electrons, which only the basis holds in. Open shells are unrestricted. Several fillings of the centre's open shell were tried where its levels lie close.", "water": "With outer waters, a water molecule's chemical potential is the step from (H₂O)₁₂ to (H₂O)₁₃, by the means of about 16 searches of each. Without them, it's that of one molecule in the continuum, at 55.34 mol/L.", "electrons": "The electron is at the standard hydrogen electrode, with H₂ gas at 1 bar calculated in the same method.", "properties": "Charges, spins and Wiberg's bond orders are of ωB97M-V's orbitals in SMD, in intrinsic atomic orbitals that are built on the free atoms' Hartree–Fock orbitals. The frontier levels are that calculation's too, where the lowest empty one is often a diffuse state, and the dipole is about the centre of mass.", "tests": "Of 464 species that were searched again with twice the starts, 13 came out over 14 kJ/mol lower with outer waters, which is 2.5 powers of ten in a constant, and 13 as much higher. The largest fall was 25 kJ/mol. Of 925 searches of outer waters on ions that had several, 1 ended over 25 kJ/mol above their middle one, or the lower of two. Such a stray is left out, but wouldn't be noticed in a complex with a ligand, which nearly always has only one. In 189 reactions with no outer waters, ωB97M-V/def2-QZVPPD was 2.9 kJ/mol from the main method on average (4.2% of their free energies' mean size). In 189 reactions with no outer waters, ωB97M-V by Psi4 was 0.9 kJ/mol from the main method on average (1.3% of their free energies' mean size).", "runs": "The runs below include those on rival forms, whose warnings needn't apply to the forms that are used."}, "results": [{"model": "with 12 outer waters", "equation": "[CrO₃Cl]⁻ + 2 H₂O + 3 H⁺ + 3 e⁻ ⇌ [CrCl(OH)₃(H₂O)₂]⁻", "known_error": "Against 76 potentials that were measured, or follow from measured constants, ωB97M-V's values with 12 outer waters were 0.20 V off on average (34% of their mean size), with a mean error of +0.12. The other methods' average misses were: PBE0-D3(BJ) 0.19, r²SCAN-D4 0.31, CCSD(T) 0.08 (on 12). Between like-charged cases that differ only in the ion or the ligand, the 104 changes were off by 35% of their measured mean size, and 96% of the 83 of 0.2 V or more had the right sign. Within one oxidation state, the 46 changes were off by 14% of their measured mean size, and 100% of the 35 of 0.2 V or more had the right sign. The check of ωB97M-V, whose marks were 0.3 V, 50% and 85%, was passed. For the 6 with this case's charges, the mean error was +0.17, with a standard deviation of 0.39. For the 2 with this ion, the mean error was +0.54. For the 6 with this ligand, the mean error was +0.02, with a standard deviation of 0.19.", "scatter": "Independent searches of one solute's outer waters scatter by about 6 kJ/mol, which here is a standard deviation of about 0.03 in the value.", "standard potential against the hydrogen electrode, in V": {"ωB97M-V": 1.5, "PBE0-D3(BJ)": 1.32, "r²SCAN-D4": 0.83}, "agreement": "The 3 methods agree in sign, and span 0.67, or 45% of ωB97M-V's value. They share the structures and the model of the water, whose errors aren't in that spread."}, {"model": "with no outer waters", "equation": "[CrO₃Cl]⁻ + 2 H₂O + 3 H⁺ + 3 e⁻ ⇌ [CrCl(OH)₃(H₂O)₂]⁻", "known_error": "Against 76 potentials that were measured, or follow from measured constants, ωB97M-V's values with no outer waters were 0.47 V off on average (83% of their mean size), with a mean error of +0.43. The other methods' average misses were: PBE0-D3(BJ) 0.36, r²SCAN-D4 0.27, LC-ωPBE-D3(BJ) 0.44, CCSD(T) 0.29 (on 12). Between like-charged cases that differ only in the ion or the ligand, the 104 changes were off by 29% of their measured mean size, and 99% of the 83 of 0.2 V or more had the right sign. Within one oxidation state, the 46 changes were off by 18% of their measured mean size, and 100% of the 35 of 0.2 V or more had the right sign. The check of ωB97M-V, whose marks were 0.3 V, 50% and 85%, was missed. For the 6 with this case's charges, the mean error was +0.29, with a standard deviation of 0.45. For the 2 with this ion, the mean error was +0.24. For the 6 with this ligand, the mean error was +0.51, with a standard deviation of 0.38.", "standard potential against the hydrogen electrode, in V": {"ωB97M-V": 1.17, "PBE0-D3(BJ)": 0.98, "r²SCAN-D4": 0.49, "LC-ωPBE-D3(BJ)": 1.07}, "agreement": "The 4 methods agree in sign, and span 0.68, or 58% of ωB97M-V's value. They share the structures and the model of the water, whose errors aren't in that spread.", "in_another_continuum": {"ωB97M-V in C-PCM": 1.12}}], "change_per_unit_of_pH_V": -0.059, "free_energy's_parts_kJ_per_mol, with H₂ as the reductant": {"ωB97M-V energy in a vacuum": -373.3, "ωB97M-V SMD solvation": -90.3, "B3LYP-D4 nuclear motion, with spin and symmetry": 125.6, "total with no outer waters": -338.0, "ωB97M-V change to the model with outer waters": -95.7, "total with 12 outer waters": -433.7}, "species": [{"species": "[CrO₃Cl]⁻", "spin": "singlet", "coordination_number": 4, "shape": "tetrahedral", "bonds_to_the_centre": [{"donor": "Cl", "B3LYP-D4_lengths_Å": [2.203], "ωB97M-V_bond_orders": [0.63]}, {"donor": "O", "B3LYP-D4_lengths_Å": [1.596, 1.596, 1.597], "ωB97M-V_bond_orders": [1.6, 1.6, 1.6]}], "ωB97M-V_charges_e": {"Cr": 1.31, "Cl": -0.47, "O, on average": -0.61}, "ωB97M-V_levels_eV": {"highest filled": -10.679, "lowest empty": -0.595}, "ωB97M-V_dipole_D": 1.75, "ωB97M-V_SMD_solvation_energy_kJ_per_mol": -223.1, "B3LYP-D4_zero_point_energy_kJ_per_mol": 29.0, "symmetry_number": 3, "searched": {"relaxations by the learned potential": 264, "constitutions ranked by DFT": 6, "forms that DFT began to relax": 11}, "B3LYP-D4_harmonic_wavenumbers_cm⁻¹": "207 208 299 376 376 430 982 983 986", "B3LYP-D4_atoms_Å": "Cr 0.000 0.000 0.000; Cl -1.045 1.899 0.392; O -0.329 -0.436 -1.500; O 1.563 0.257 0.197; O -0.543 -1.077 1.046", "its_clusters_with_outer_waters": [{"hydrogen_bonds_given_to_the_outer_waters": 0, "hydrogen_bonds_taken_from_them": 5, "ωB97M-V_charge_on_them_e": -0.19, "B3LYP-D4_bonds_to_the_centre_Å": {"Cl": [2.19], "O": [1.589, 1.601, 1.602]}, "ωB97M-V_chemical_potential_less_that_with_no_outer_waters_kJ_per_mol": 31.4}], "the_first_cluster's_B3LYP-D4_atoms_Å": "Cr 0.000 0.000 0.000; Cl 0.643 0.918 -1.882; O 0.744 0.756 1.200; O -1.575 0.176 0.121; O 0.404 -1.548 -0.037; O 0.530 4.207 5.443; H -0.189 3.610 5.103; H 1.141 3.625 5.918; O -0.843 0.018 4.444; H -1.036 -0.396 5.298; H -1.456 -0.420 3.801; O -0.904 -3.235 1.807; H -0.462 -2.811 1.043; H -1.210 -4.098 1.490; O -1.432 2.711 4.284; H -1.239 1.748 4.383; H -1.161 2.918 3.360; O 1.428 5.004 2.969; H 2.352 4.737 2.846; H 1.206 4.743 3.898; O 2.734 -4.642 2.239; H 3.539 -4.879 2.724; H 2.181 -4.135 2.887; O 2.493 -0.786 2.870; H 1.874 -0.161 2.448; H 2.849 -1.296 2.105; O 1.103 -3.038 3.765; H 0.346 -3.116 3.144; H 1.534 -2.186 3.518; O -2.511 -1.119 2.589; H -2.409 -0.549 1.806; H -2.035 -1.943 2.333; O 3.107 -2.379 0.652; H 2.216 -2.184 0.304; H 3.009 -3.234 1.133; O -0.367 3.302 1.762; H 0.331 3.910 2.112; H 0.084 2.446 1.614; O -1.220 3.841 -0.818; H -0.766 3.163 -1.341; H -0.912 3.679 0.105"}, {"species": "[CrCl(OH)₃(H₂O)₂]⁻", "spin": "quartet", "spins_tried": ["quartet"], "ωB97M-V_⟨S²⟩": 3.772, "coordination_number": 6, "shape": "octahedral", "opposite_each_other": ["Cl and OH", "H₂O and OH", "H₂O and OH"], "bonds_to_the_centre": [{"donor": "Cl", "B3LYP-D4_lengths_Å": [2.477], "ωB97M-V_bond_orders": [0.36]}, {"donor": "OH", "B3LYP-D4_lengths_Å": [1.916, 1.916, 1.923], "ωB97M-V_bond_orders": [0.57, 0.57, 0.54]}, {"donor": "H₂O", "B3LYP-D4_lengths_Å": [2.158, 2.164], "ωB97M-V_bond_orders": [0.21, 0.21]}], "ωB97M-V_charges_e": {"Cr": 1.44, "Cl": -0.74, "OH, on average": -0.64, "H₂O, on average": 0.11}, "ωB97M-V_spin_on_the_centre": 2.9, "most_positive_proton": {"on": "O", "ωB97M-V_charge_e": 0.429, "B3LYP-D4_bond_length_Å": 0.971}, "ωB97M-V_levels_eV": {"highest filled": -9.09, "lowest empty": 0.658}, "ωB97M-V_dipole_D": 10.96, "ωB97M-V_SMD_solvation_energy_kJ_per_mol": -375.0, "B3LYP-D4_zero_point_energy_kJ_per_mol": 231.1, "symmetry_number": 1, "searched": {"relaxations by the learned potential": 264, "constitutions ranked by DFT": 9, "forms that DFT began to relax": 13}, "other_forms": [{"form": "[CrCl(OH)₃(H₂O)]⁻", "spin": "quartet", "shape": "square pyramidal", "donors": {"Cl": 1, "OH": 3, "H₂O": 1}, "free_energy_above_it_with_no_outer_waters_kJ_per_mol": {"ωB97M-V": 18.0, "PBE0-D3(BJ)": 12.4, "r²SCAN-D4": 17.6, "LC-ωPBE-D3(BJ)": 13.6}}], "B3LYP-D4_harmonic_wavenumbers_cm⁻¹": "52 91 120 130 146 160 170 183 198 203 216 216 241 250 253 287 311 443 476 497 507 544 575 607 709 714 736 1557 1564 3728 3735 3794 3802 3803 3810 3815", "B3LYP-D4_atoms_Å": "Cr 0.000 0.000 0.000; Cl 1.161 -0.557 2.116; O 1.565 0.078 -1.102; O -1.181 0.695 -1.349; O -0.378 -1.841 -0.374; O 0.436 2.035 0.569; O -1.735 0.131 1.287; H 1.737 -0.789 -1.497; H -0.709 0.810 -2.187; H -0.909 -1.907 -1.181; H -0.303 2.651 0.437; H 0.674 2.104 1.509; H -2.247 0.950 1.186; H -1.461 0.106 2.220", "its_clusters_with_outer_waters": [{"hydrogen_bonds_given_to_the_outer_waters": 5, "hydrogen_bonds_taken_from_them": 8, "ωB97M-V_charge_on_them_e": -0.38, "B3LYP-D4_bonds_to_the_centre_Å": {"Cl": [2.463], "OH": [1.947, 1.952, 1.955], "H₂O": [2.076, 2.093]}, "ωB97M-V_chemical_potential_less_that_with_no_outer_waters_kJ_per_mol": -46.2}], "the_first_cluster's_B3LYP-D4_atoms_Å": "Cr 0.000 0.000 0.000; Cl 1.239 -0.771 1.984; O 1.555 -0.340 -1.135; O -1.098 0.585 -1.504; O -0.684 -1.814 -0.178; O 0.666 1.976 0.179; O -1.559 0.539 1.260; H 1.883 -1.242 -1.000; H -0.691 0.319 -2.348; H -0.178 -2.427 0.376; H 0.052 2.598 -0.274; H 0.840 2.362 1.080; H -2.231 1.192 0.929; H -1.268 0.860 2.150; O -3.309 -2.052 0.279; H -2.316 -2.005 0.170; H -3.618 -1.359 -0.345; O 3.702 1.203 -0.675; H 2.888 0.645 -0.853; H 3.531 2.040 -1.132; O -0.872 -2.677 -2.729; H -0.391 -1.991 -3.227; H -0.797 -2.374 -1.784; O -4.109 -1.237 2.737; H -4.707 -1.940 3.032; H -3.778 -1.534 1.846; O -3.452 2.243 0.306; H -3.767 1.570 -0.338; H -2.847 2.799 -0.228; O -0.587 1.118 3.741; H -1.332 0.688 4.235; H 0.052 0.401 3.560; O -1.336 3.167 -1.263; H -1.288 2.192 -1.523; H -1.222 3.680 -2.076; O 3.540 1.424 2.099; H 3.662 1.459 1.119; H 2.955 0.646 2.203; O -3.690 0.107 -1.442; H -4.056 0.079 -2.338; H -2.697 0.241 -1.546; O 1.280 3.007 2.581; H 2.140 2.526 2.563; H 0.698 2.490 3.171; O 0.673 -0.397 -3.617; H 1.128 -0.343 -2.723; H 1.149 0.207 -4.205; O -2.711 -0.172 4.845; H -3.199 -0.554 4.072; H -3.346 0.422 5.274"}], "run_times": ["a search by a learned potential (OrbMol-v2, with a cheap continuum), with single points and forces by B3LYP-D4 in C-PCM water in PySCF, 2 runs (8 to 14 atoms): 60 to 126 s each on 8 vCPUs (AMD EPYC, Intel Xeon).", "relaxation of the likeliest forms by B3LYP-D4 in C-PCM water, in PySCF, 3 runs (3 to 8 atoms): 17 to 117 s each on 4 vCPUs (AMD EPYC).", "a search by a learned potential (OrbMol-v2, with a cheap continuum and a closed-shell stand-in for the centre), with single points and forces by B3LYP-D4 in C-PCM water in PySCF, 2 runs (8 to 14 atoms): 69 to 153 s each on 8 vCPUs (Intel Xeon).", "a search by a learned potential (OrbMol-v2, with a cheap continuum), with single points by B3LYP-D4 in C-PCM water in PySCF (3 atoms): 18 s on 8 vCPUs (AMD EPYC).", "vibrations by B3LYP-D4 in C-PCM water, in PySCF, 3 runs (2 to 5 atoms): 5 to 44 s each on 4 vCPUs (AMD EPYC).", "def2-TZVPD single points in PySCF, in four functionals in SMD water, and in ωB97M-V also in C-PCM and a vacuum, 8 runs (2 to 14 atoms): 5 to 516 s each on 4 vCPUs (AMD EPYC).", "a search for forms with more bound waters by a learned potential (OrbMol-v2, with a cheap continuum), with single points by B3LYP-D4 in C-PCM water in PySCF (8 atoms): 20 s on 8 vCPUs (Intel Xeon).", "a search of outer waters by a learned potential (OrbMol-v2, with a cheap continuum), 2 runs (41 to 50 atoms): 488 to 517 s each on 32 vCPUs (AMD EPYC, Intel Xeon).", "relaxation with outer waters by B3LYP-D4 in C-PCM water, in PySCF, 4 runs (41 to 50 atoms): 1,182 to 2,743 s each on 16 vCPUs (AMD EPYC, Intel Xeon).", "a search of outer waters by a learned potential (OrbMol-v2, with a cheap continuum), with a closed-shell stand-in for the centre, 2 runs (41 to 50 atoms): 469 to 1,132 s each on 32 vCPUs (AMD EPYC, Intel Xeon).", "vibrations with outer waters by B3LYP-D4 in C-PCM water, in PySCF, 4 runs (41 to 50 atoms): 1,202 to 2,081 s each on 32 vCPUs (AMD EPYC).", "def2-TZVPD single points in PySCF, in three functionals in SMD water, 2 runs (41 to 50 atoms): 894 to 1,132 s each on 16 vCPUs (AMD EPYC).", "relaxation of the likeliest forms by B3LYP-D4 in C-PCM water, in PySCF, 2 runs (14 atoms): 561 to 913 s each on 8 vCPUs (Intel Xeon).", "vibrations by B3LYP-D4 in C-PCM water, in PySCF, 2 runs (11 to 14 atoms): 163 to 252 s each on 16 vCPUs (AMD EPYC).", "relaxation by B3LYP-D4 in C-PCM water, in PySCF (2 atoms): 17 s on 4 vCPUs (AMD EPYC)."]}